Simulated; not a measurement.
{"property": "formation energy and charge levels of a defect in a 2D semiconductor or insulator", "host": "monolayer WSe₂ (2H)", "formula": "WSe2", "defect": "Re on a site of W beside P on a site of Se", "symbol": "Re_W–P_Se", "series": ["Atoms on a site of W, beside P on a site of Se, in monolayer WSe₂, with what is put in changing", "Monolayers with Re on the site of a cation beside P on the site of an anion, with the host changing"], "method": "Plane-wave PAW DFT in our DFT code, on a free-standing monolayer that repeats only in its plane, with no symmetry and no vibrations. r²SCAN+rVV10 made 60 rough relaxations in a cell of 48 sites at one k-point, from different sites, remade bonds, random moves and net spins, and from the lowest neutral shapes among 120 relaxations in a learned potential. The search had no starts from the learned potential PET-MAD. In 3,051 other cases its starts gave a neutral form over 0.1 eV (4% of a typical gap) below the other first starts' in 1.0%, and such a form of another defect in 2.4%. That test covered only neutral states. r²SCAN+rVV10 relaxed the lowest few at each charge in the main cell of 108 sites at Γ, and HSE06, which has no dispersion here, relaxed the lowest few of those, and each charge's shape at the next. r²SCAN+rVV10 also tried HSE06's lowest. rev-vdW-DF2 relaxed only r²SCAN+rVV10's lowest, or failing that HSE06's. Each of these three functionals has its own lattice, which is held. Forces were brought under 0.025 eV/Å. The charges from −2 to +2 were tried. The screened hybrid is a single point on HSE06's structure. It is r²SCAN with a share of exact exchange that follows the sheet's calculated screening, from 6% at short range to 100% at long range. Spin–orbit coupling is only in the values that name it, which are single points with any moment along the normal. Each listed charge's lowest state in the main cell was tested by our DFT code's search for lower electronic states. A charged cell is corrected to a lone defect by our own form of the dielectric-slab correction (after Komsa and others, Phys. Rev. X 4, 031044), with r²SCAN+rVV10's static polarisabilities and the far atoms' potentials.", "lab_check_and_known_error": "This kind missed its lab check for levels, sites and ionisation energies, and passed it for the type of doping. The levels were measured by tunnelling in Mo and W dichalcogenides on substrates, while these sheets are free, and are themselves uncertain by 0.1 to 0.35 eV. With spin–orbit shifts added, HSE06's one-electron levels missed 21 measured depths by 0.30 eV on average (14% of the gap, against a mark of 10%), mostly by being shallower, and ordered 87% of clearly different pairs rightly. Its charge transition levels missed 12 by 0.29 eV (15%), the screened hybrid's by 0.27 (14%), and both ordered only 55% rightly. HSE06 had the measured type of doping in 24 of 26 cases, and the site, shape or spin in 10 of 14, some of them measured on thicker crystals, and two hosts' ionisation energies missed by 3% on average. Before doubtful measurements were set aside those were 25 of 29, 10 of 15 and, for three hosts, 6%. No formation energy was checked against a measurement. In r²SCAN+rVV10, and mostly in Mo and W dichalcogenides, a cell about twice as large moved formation energies and levels by 0.02 eV on average (under 1% of the mean energy or gap), though a shallow carrier's can move by 0.2. In that functional VASP repeated 49 formation energies to 0.02 eV on average (0.7% of their mean size), and 99 levels to under 0.01 eV (0.3% of the gap). In 59 cases from across this kind, a search with three times the starts found an HSE06 state that was over 0.1 eV lower (4% of a typical gap) at 10 of 195 charges, by up to 0.85 eV, though at none in a Mo or W dichalcogenide.", "definitions": "A defect counts as named while its guests stay near their sites and no other atom leaves its own by most of a bond. Other defects of the same atoms, such as swaps, weren't searched in full. Charge transition levels are thermodynamic, between the lowest shapes and spins found at each charge, and include the weakly screened energy of charging a sheet in vacuum. Of the band gaps, only the screened hybrid's and G₀W₀'s have that energy too, so a level just beyond another method's edge (a negative depth) can be inside a free sheet's gap. The screened hybrid's depths can be a few tenths of an eV too large, as its gap is mostly wider than G₀W₀'s and lacks spin–orbit coupling. A substrate or a dielectric would narrow the gap, and make donors and acceptors shallower. A carrier spreads over the cell if its mean weight on the outer half of the atoms is over 60% of that on all. A charge that is only such a carrier isn't counted, and a method that doesn't hold a charge has no value for its levels. A defect that is positive at mid-gap acts as a donor, and one that is negative as an acceptor, while a neutral one may still be a deep trap. There two charges are given where a level lies within 0.1 eV, and a neutral defect's spread carrier counts as given up. The screening length is 2π times the in-plane polarisability. One-electron levels are Kohn–Sham eigenvalues above that method's valence band, aligned by the far atoms with no charge correction. They're among the ten bands on either side of the last filled one, less those that spread over the cell. Without spin or spin–orbit coupling each holds two electrons. HSE06's solid reservoirs have r²SCAN+rVV10's cells, which are scaled to its own minimum unless they hold layers, chains or molecules. In a limit that is rich in one of the host's elements, the monolayer sets the other's, and no further compound is considered. A method in which the monolayer is unstable against its elements has no such limits. Heights count from the bent sheet, and nearest atoms are in Å from the defect's middle, with z along the normal. Moments are Hirshfeld's. A small v is a vacancy.", "notes": ["HSE06 suits metals poorly, so its formation energies that rest on metallic Re are less sure, though the levels don't rest on that. In HSE06, r²SCAN+rVV10 and rev-vdW-DF2 that metal has a cohesion of about 6.8, 8.0 and 8.1 eV an atom.", "At the charge +2, r²SCAN+rVV10 didn't hold a further hole at the defect.", "In HSE06 the level to the charge -2 lies well inside the conduction band, and isn't listed."], "host_values": {"lattice_constants_Å": {"HSE06": [3.287], "r²SCAN+rVV10": [3.299], "rev-vdW-DF2": [3.304]}, "bonds_in_HSE06_Å": {"W–Se": [2.52]}, "band_gap_eV": {"HSE06": 2.08, "screened hybrid": 2.58, "r²SCAN+rVV10": 1.7, "rev-vdW-DF2": 1.6, "r²SCAN+rVV10 with spin–orbit coupling": 1.41, "G₀W₀ from r²SCAN, on HSE06's structure": 2.35}, "valence_band_from_the_vacuum_eV": {"HSE06": -5.47, "screened hybrid": -5.77, "r²SCAN+rVV10": -5.34, "rev-vdW-DF2": -5.31, "r²SCAN+rVV10 with spin–orbit coupling": -5.09}, "static_screening_length_in_r²SCAN+rVV10_Å": 44.1, "formation_energy_eV_per_formula_unit": {"HSE06": -1.94, "r²SCAN+rVV10": -1.62, "rev-vdW-DF2": -1.48}}, "formation_energy_when_neutral_eV": {"from hcp Re, black P, bcc W and solid Se (P3_121)": {"HSE06": 1.36, "r²SCAN+rVV10": 1.43, "rev-vdW-DF2": 1.33}, "on the two limits": "They are lower bounds, since a guest's own compounds with the host's elements may form first, which can raise them by several eV.", "W-rich, with Re from hcp Re and P from black P": {"HSE06": 0.39, "r²SCAN+rVV10": 0.62, "rev-vdW-DF2": 0.59}, "Se-rich, with Re from hcp Re and P from black P": {"HSE06": -0.58, "r²SCAN+rVV10": -0.19, "rev-vdW-DF2": -0.15}}, "energy_to_part_it_into_its_two_neutral_defects_eV": {"HSE06": 1.71, "r²SCAN+rVV10": 1.62, "rev-vdW-DF2": 1.64}, "charge_with_the_Fermi_level_at_mid_gap": {"HSE06": "0", "screened hybrid": "0", "r²SCAN+rVV10": "0", "rev-vdW-DF2": "0"}, "charges_stable_within_the_gap": {"HSE06": [0], "screened hybrid": [0, -1]}, "charge_transition_levels": [{"transition": "(+1/0)", "from_the_vacuum_eV": {"HSE06": -5.83, "screened hybrid": -5.82}, "above_the_valence_band_eV": {"HSE06": -0.35, "screened hybrid": -0.05}, "below_the_conduction_band_eV": {"HSE06": 2.43, "screened hybrid": 2.63}}, {"transition": "(0/-1)", "from_the_vacuum_eV": {"HSE06": -3.4, "screened hybrid": -3.44, "r²SCAN+rVV10": -3.48, "rev-vdW-DF2": -3.52, "r²SCAN+rVV10 with spin–orbit coupling": -3.5}, "above_the_valence_band_eV": {"HSE06": 2.08, "screened hybrid": 2.33, "r²SCAN+rVV10": 1.86, "rev-vdW-DF2": 1.79, "r²SCAN+rVV10 with spin–orbit coupling": 1.59}, "below_the_conduction_band_eV": {"HSE06": 0.0, "screened hybrid": 0.25, "r²SCAN+rVV10": -0.16, "rev-vdW-DF2": -0.19, "r²SCAN+rVV10 with spin–orbit coupling": -0.18}}], "agreement_of_the_methods": "HSE06, r²SCAN+rVV10 and rev-vdW-DF2 agree on the sign of the formation energy from the elements, and span 0.10 eV, or 7% of the largest. HSE06, screened hybrid, r²SCAN+rVV10 and rev-vdW-DF2 agree on its charge at mid-gap. From the vacuum, the 2 functionals' (+1/0) levels span 0.01 eV, or 0% of HSE06's gap. From the vacuum, the 4 functionals' (0/-1) levels span 0.12 eV, or 6% of HSE06's gap.", "states": [{"charge": 1, "method": "HSE06", "net_spin_μB": 1, "structure": "One Re lies on a site of W, with 1 P at 2.36 Å, 5 Se at 2.51 Å and 6 W at 3.26 (×2) and 3.29 (×4) Å. One P lies 0.25 Å inwards from a site of Se, with 1 Re at 2.36 Å and 2 W at 2.37 Å. The two sites are 2.52 Å apart. The Re and the P are 2.37 Å apart.", "largest_moments_μB": ["P 0.36", "W 0.13", "W 0.13", "W 0.05"], "Bader_charges_e": ["Re +0.62", "P -0.44"], "one_electron_levels_in_the_gap_eV": {"HSE06": ["1.84: up, empty, 65% on W, 19% on Se, 16% on Re", "0.29: down, empty, 41% on W, 31% on P, 24% on Se", "1.88: down, empty, 66% on W, 18% on Se, 15% on Re"]}, "charge_correction_eV": 0.73, "nearest_atoms": ["Re 0.00 -0.94 -0.04", "P 0.00 0.94 1.40", "W 1.66 1.87 -0.02", "W -1.66 1.87 -0.02", "Se 1.63 -1.87 1.63", "Se -1.63 -1.87 1.63", "Se 0.00 0.93 -1.70", "Se 1.65 -1.90 -1.67", "Se -1.65 -1.90 -1.67", "Se -1.64 3.78 1.65", "Se 1.64 3.78 1.65", "W 1.65 -3.79 -0.01", "W -1.65 -3.79 -0.01", "W 3.30 -0.95 -0.02", "W -3.30 -0.95 -0.01", "Se -3.30 0.94 1.65", "Se 3.30 0.94 1.65"]}, {"charge": 0, "method": "HSE06", "net_spin_μB": 0, "structure": "One Re lies on a site of W, with 1 P at 2.42 Å, 5 Se at 2.50 (×3) and 2.51 (×2) Å and 6 W at 3.21 (×2) and 3.29 (×4) Å. One P lies 0.11 Å inwards from a site of Se, with 1 Re at 2.42 Å and 2 W at 2.43 Å. The two sites are 2.52 Å apart. The Re and the P are 2.43 Å apart.", "Bader_charges_e": ["Re +0.61", "P -0.49"], "one_electron_levels_in_the_gap_eV": {"HSE06": [], "r²SCAN+rVV10 with spin–orbit coupling": []}, "nearest_atoms": ["Re 0.00 -0.92 -0.06", "P 0.00 0.92 1.52", "W -1.61 1.86 -0.05", "W 1.61 1.86 -0.05", "Se 1.61 -1.86 1.61", "Se -1.61 -1.86 1.61", "Se 0.00 0.92 -1.74", "Se 1.64 -1.89 -1.68", "Se -1.64 -1.89 -1.68", "Se -1.62 3.75 1.63", "Se 1.63 3.75 1.63", "Se 3.25 0.94 1.63", "Se -3.25 0.94 1.63", "W 1.64 -3.79 -0.02", "W -1.64 -3.78 -0.02", "W 3.29 -0.96 -0.02", "W -3.29 -0.96 -0.03"]}, {"charge": -1, "method": "HSE06", "net_spin_μB": 1, "structure": "One Re lies 0.20 Å sideways from a site of W, with 1 P at 2.38 Å, 5 Se at 2.47 and 2.52 (×4) Å and 6 W at 3.10 (×2), 3.28 (×2) and 3.51 (×2) Å. One P lies 0.07 Å inwards and 0.06 Å sideways from a site of Se, with 1 Re at 2.38 Å and 2 W at 2.44 Å. The two sites are 2.52 Å apart. The Re and the P are 2.39 Å apart.", "largest_moments_μB": ["Re 0.52", "W 0.14", "W 0.14", "W 0.05"], "Bader_charges_e": ["Re +0.65", "P -0.51"], "one_electron_levels_in_the_gap_eV": {"HSE06": ["1.25: up, filled, 42% on W, 29% on Se, 25% on Re", "0.16: down, filled, 61% on W, 28% on Se, 8% on Re"], "r²SCAN+rVV10 with spin–orbit coupling": ["1.07: filled"]}, "charge_correction_eV": 0.76, "nearest_atoms": ["Re 0.00 -0.88 -0.05", "P 0.00 0.88 1.56", "Se -1.56 -1.99 1.58", "Se 1.56 -1.99 1.58", "W -1.60 1.78 -0.05", "W 1.60 1.78 -0.05", "Se 0.00 0.88 -1.78", "Se -1.60 -2.03 -1.64", "Se 1.60 -2.03 -1.64", "Se -1.63 3.66 1.63", "Se 1.63 3.66 1.63", "Se 3.24 0.83 1.63", "Se -3.24 0.83 1.63", "W 3.27 -1.07 -0.02", "W -3.28 -1.07 -0.02", "W -1.64 -3.99 -0.01", "W 1.64 -3.99 -0.01"]}], "run_times": ["r²SCAN+rVV10 single point in our DFT code (48 atoms): 18 s on 4 vCPUs (AMD EPYC).", "r²SCAN+rVV10 rough relaxations of the search, up to eight in turn, in our DFT code, 14 runs (48 atoms): 97 to 2,232 s each on 4 vCPUs (AMD EPYC 9755).", "relaxations with a learned potential, and not DFT (48 atoms): 5 s on one shared H100.", "r²SCAN+rVV10 single point in our DFT code, 5 runs (108 atoms): 36 to 158 s each on 16 vCPUs (AMD EPYC, AMD EPYC 9755, Intel Xeon 6975P-C, Intel Xeon Platinum 8488C).", "r²SCAN+rVV10 relaxation in our DFT code, 8 runs (108 atoms): 107 to 413 s each on 16 vCPUs (AMD EPYC 9755).", "HSE06 single point in our DFT code (108 atoms): 14 s on one H200.", "HSE06 relaxation in our DFT code, 9 runs (108 atoms): 12 to 25 s each on one H100.", "HSE06 search for a lower electronic state in our DFT code, 4 runs (108 atoms): 40 to 90 s each on one H100.", "screened hybrid single point in our DFT code (108 atoms): 24 s on one H100.", "screened hybrid single point with a search for a lower electronic state in our DFT code, 4 runs (108 atoms): 42 to 122 s each on one H100.", "rev-vdW-DF2 single point in our DFT code (108 atoms): 27 s on 16 vCPUs (AMD EPYC).", "rev-vdW-DF2 relaxation with a search for a lower electronic state in our DFT code, 4 runs (108 atoms): 114 to 431 s each on 16 vCPUs (AMD EPYC 9755, Intel Xeon 6975P-C).", "r²SCAN+rVV10 search for a lower electronic state in our DFT code, 3 runs (108 atoms): 399 to 845 s each on 16 vCPUs (AMD EPYC 9755, Intel Xeon 6975P-C).", "r²SCAN+rVV10 spin–orbit single point in our DFT code (108 atoms): 14 s on one H100.", "r²SCAN+rVV10 spin–orbit single point with a search for a lower electronic state in our DFT code, 3 runs (108 atoms): 20 to 37 s each on one H100."]}